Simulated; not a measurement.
{"material": "amorphous SiO₂/largely crystalline HfO₂ with an oxide layer of 75% V and 25% Y", "family": "dipole layers between amorphous silica and largely crystalline hafnia", "design": {"dopant": "V", "codopant": "Y", "share": 25}, "added_cations_1e14_per_cm2": {"V": 5.44, "Y": 1.81}, "method": "Learned potentials made this structure. NEP89 quenched the two films, and PET-MAD relaxed them, and then, with every mass set to 25 u, melted the middle of the stack at 5000 K, held it at 3200 K for 4.5 ps, cooled it to 1400 K in 9 ps and then to 100 K, and relaxed it. r²SCAN at 500 eV (PAW, Γ point, dipole correction) then relaxed it for up to 12 steps, towards 0.12 eV/Å. Atoms tagged 0 stayed where the potentials put them, and those tagged 2 moved as one body. The undoped stacks' and crystalline oxides' values were calculated beforehand in the DFT code, with the same PAW files. A threshold shift is the vacuum step of a blank, which is the same stack with a layer of HfO₂, less this stack's.", "check_against_measurements": "This method missed its check: for six elements, differences between mean shifts were 0.32 V off, where 0.25 was allowed and predicting no change gives 0.44. That supports a large change's direction, and not its size. The other quantities are unchecked. No measured shift was compared for V. Measured with Y alone, in other stacks: −0.14 V for 0.1 nm of its oxide, and −0.22 V for 0.7 nm (Zheng et al., IEEE Transactions on Electron Devices, 2022).", "limits": "There is no silicon channel, gate metal or fixed charge, and the layer was put at the interface by hand. The potentials have no explicit long-range electrostatics. PET-MAD's energies favour large dipoles more than r²SCAN's do, so it probably exaggerates differences between layers. The slab's free faces can set its gap. The melt's height is fixed by an assumed volume for each oxide, which the added thickness mostly repeats.", "note": "This is one small glass. Its step scatters from glass to glass by 0.6 to 1.2 V, depending on the layer, so only the mean of many is a prediction. A state's shares are as the DFT code divides it among the atoms, and another division would give other shares.", "zero_of_the_shifts": "The blank only adds HfO₂ to HfO₂, which should shift nothing, yet its vacuum step lies 0.26 ± 0.05 V from that of the stack with no layer, for an unknown cause. So the zero of these shifts is unsure by about that much, and those from the blank were mostly more negative than the measured ones.", "threshold_shift_of_all_cells_V": {"mean": -0.318, "standard_error": 0.074, "cells": 126, "mean_from_the_stack_with_no_layer": -0.05}, "r2SCAN": {"vacuum_step_hafnia_less_silica_eV": -1.509, "slab_gap_eV": 2.521, "highest_filled_state_shares": {"O": 0.96, "Si": 0.0, "Hf": 0.04, "V": 0.0, "Y": 0.0}, "lowest_empty_state_shares": {"O": 0.24, "Si": 0.01, "Hf": 0.01, "V": 0.74, "Y": 0.0}, "threshold_shift_V": -0.036, "largest_force_left_eV_per_angstrom": 0.778, "dopants": {"V": {"effective_coordination_number": 3.88, "oxygen_bond_angstrom": 1.733, "share_of_its_oxygens_on_Si": 0.22, "share_of_its_oxygens_on_Hf": 0.57}, "Y": {"effective_coordination_number": 6.09, "oxygen_bond_angstrom": 2.301, "share_of_its_oxygens_on_Si": 0.08, "share_of_its_oxygens_on_Hf": 0.75}}, "Si_O_Si_bridges": 45, "oxygens_on_one_Si": 6, "O_O_bonds": 0}, "structure_from_the_learned_potentials": {"cell_angstrom": [10.5, 10.5, 30.0], "elements": "O Si Si Si O O O Si O O O O O O O Si O O Si Si O O Si O O Si O O Si O Si O Si O Si O O O Si O O O O O Si Si O O O Si O O O O Si O O Si O O O O O Si O Si O Si Si Si O O O O O Hf O Hf O O Hf Hf Hf Hf Hf O O O Hf O O O O Hf O Hf O O O O O O O O O O O O O Hf O Hf Hf O Hf Hf O O O O Hf Hf O O O Hf O O Hf O Hf Hf Hf O O O Hf O O O O Hf O O O V O O O O V O O O O Y V O V O O V O O Y O V O O O", "tags": "11101010011010101100010010001110100001111110111101101010100001010011101011112111111121212122222122121222122212212221111121112221112222112212212111111111111111111111111111", "positions_angstrom": [[3.282, 0.435, 14.708], [5.662, 9.725, 10.122], [3.39, 7.253, 13.424], [6.634, 8.382, 7.634], [8.198, 4.171, 11.185], [3.826, 2.789, 8.949], [7.551, 1.965, 12.087], [9.465, 2.589, 8.402], [0.504, 2.255, 7.938], [9.861, 8.073, 14.245], [2.648, 6.729, 12.068], [0.215, 10.23, 7.896], [5.859, 8.772, 11.371], [9.564, 5.928, 6.215], [6.114, 0.759, 10.329], [0.152, 10.073, 6.26], [2.908, 4.346, 10.942], [8.403, 6.287, 9.907], [8.408, 1.641, 5.965], [4.251, 2.934, 7.41], [5.741, 6.997, 7.636], [7.684, 7.731, 12.868], [5.97, 5.375, 7.557], [7.142, 5.053, 6.493], [6.255, 6.071, 11.355], [5.689, 0.572, 6.227], [8.088, 7.968, 7.091], [10.138, 7.206, 8.525], [2.889, 0.227, 10.785], [4.133, 6.192, 17.149], [7.268, 5.256, 10.366], [8.391, 1.663, 7.6], [3.836, 3.088, 10.546], [6.766, 9.087, 9.076], [2.854, 0.858, 6.273], [1.548, 0.157, 5.601], [4.211, 0.313, 5.557], [1.452, 0.523, 10.067], [9.946, 6.75, 10.086], [1.088, 4.778, 12.899], [3.362, 1.705, 11.232], [9.285, 9.912, 12.394], [5.344, 3.13, 11.215], [4.683, 4.481, 7.11], [9.228, 8.309, 12.782], [2.266, 10.061, 13.75], [4.992, 7.445, 13.267], [9.312, 2.234, 9.949], [3.076, 2.492, 6.348], [8.821, 2.682, 11.417], [0.687, 5.715, 10.437], [6.43, 4.784, 8.993], [9.941, 7.683, 11.424], [9.149, 4.119, 8.006], [6.236, 7.468, 12.214], [2.651, 0.53, 7.883], [2.625, 9.984, 12.177], [9.586, 7.378, 6.992], [9.504, 0.503, 5.567], [8.792, 3.213, 5.566], [6.974, 1.133, 5.377], [4.021, 9.881, 9.943], [6.045, 9.573, 6.722], [6.03, 1.695, 11.638], [5.433, 1.809, 7.264], [8.686, 4.574, 6.512], [1.726, 4.753, 16.079], [9.819, 0.669, 13.275], [1.819, 5.401, 11.576], [1.196, 0.878, 8.517], [8.598, 0.88, 14.353], [10.424, 8.464, 6.094], [9.888, 1.946, 18.955], [4.807, 2.484, 20.906], [1.303, 2.691, 20.964], [6.196, 3.173, 17.01], [9.989, 1.16, 22.808], [3.125, 3.724, 20.516], [4.698, 7.718, 20.942], [8.152, 2.808, 20.987], [6.49, 8.944, 17.053], [9.993, 3.394, 20.447], [9.869, 9.038, 20.526], [6.48, 8.949, 20.421], [6.489, 4.939, 24.197], [2.692, 5.307, 19.374], [4.74, 8.891, 24.561], [4.827, 5.054, 20.871], [4.74, 7.523, 23.091], [1.642, 7.361, 17.012], [2.985, 3.689, 22.611], [6.489, 6.407, 22.802], [9.992, 3.688, 22.614], [9.988, 4.938, 24.2], [2.987, 1.16, 22.805], [8.143, 0.953, 18.417], [4.736, 3.642, 24.561], [1.242, 8.888, 24.563], [8.176, 7.828, 20.983], [9.988, 6.408, 22.806], [8.404, 9.836, 17.219], [1.241, 3.641, 24.573], [1.238, 0.831, 24.623], [8.239, 0.834, 24.622], [1.134, 10.199, 20.362], [8.235, 6.086, 24.62], [6.496, 3.687, 22.613], [4.74, 0.832, 24.615], [2.099, 1.941, 16.571], [4.739, 2.273, 23.09], [6.496, 8.936, 22.608], [4.704, 1.117, 19.212], [1.238, 7.523, 23.088], [1.238, 6.084, 24.62], [8.24, 7.525, 23.089], [1.031, 6.593, 19.034], [0.064, 5.13, 19.914], [7.771, 7.376, 16.851], [4.225, 8.825, 16.641], [1.232, 7.638, 20.916], [9.989, 10.185, 24.194], [2.938, 9.142, 20.529], [0.054, 3.07, 14.836], [4.33, 3.806, 15.983], [2.991, 6.408, 22.806], [6.491, 10.188, 24.193], [9.991, 8.937, 22.607], [8.287, 10.249, 20.194], [6.437, 3.85, 20.352], [4.683, 1.582, 16.982], [1.238, 2.276, 23.097], [8.241, 2.277, 23.095], [2.988, 10.184, 24.192], [8.244, 3.642, 24.572], [9.858, 5.942, 17.445], [6.478, 2.238, 18.987], [2.988, 4.937, 24.197], [6.492, 1.159, 22.803], [10.23, 8.177, 18.787], [4.741, 6.085, 24.623], [8.242, 8.891, 24.564], [4.571, 6.294, 19.267], [2.988, 8.936, 22.606], [1.383, 9.844, 16.925], [3.373, 5.986, 14.452], [1.318, 3.92, 14.464], [4.752, 10.253, 20.712], [6.243, 10.25, 18.576], [7.454, 4.761, 16.58], [3.068, 2.334, 19.073], [8.185, 5.811, 17.668], [5.624, 0.812, 12.951], [2.575, 8.488, 14.133], [7.843, 2.119, 16.913], [0.774, 0.216, 13.913], [1.376, 1.041, 18.558], [3.439, 1.898, 15.695], [3.201, 10.201, 18.691], [6.806, 0.937, 14.333], [2.712, 2.928, 14.264], [2.948, 7.792, 18.99], [3.397, 5.25, 16.013], [6.257, 2.367, 14.954], [6.045, 7.727, 18.779], [9.99, 8.259, 16.442], [5.432, 4.454, 18.561], [2.698, 8.767, 17.354], [9.988, 2.062, 12.386], [6.361, 10.157, 15.341], [7.823, 5.149, 19.258]]}, "structure_after_r2SCAN": {"cell_angstrom": [10.5, 10.5, 30.0], "elements": "O Si Si Si O O O Si O O O O O O O Si O O Si Si O O Si O O Si O O Si O Si O Si O Si O O O Si O O O O O Si Si O O O Si O O O O Si O O Si O O O O O Si O Si O Si Si Si O O O O O Hf O Hf O O Hf Hf Hf Hf Hf O O O Hf O O O O Hf O Hf O O O O O O O O O O O O O Hf O Hf Hf O Hf Hf O O O O Hf Hf O O O Hf O O Hf O Hf Hf Hf O O O Hf O O O O Hf O O O V O O O O V O O O O Y V O V O O V O O Y O V O O O", "tags": "11101010011010101100010010001110100001111110111101101010100001010011101011112111111121212122222122121222122212212221111121112221112222112212212111111111111111111111111111", "positions_angstrom": [[3.044, 0.235, 14.565], [5.594, 9.653, 10.091], [3.245, 7.085, 13.305], [6.634, 8.382, 7.634], [8.203, 4.178, 11.187], [3.826, 2.789, 8.949], [7.514, 1.932, 11.948], [9.465, 2.589, 8.402], [0.504, 2.255, 7.938], [9.682, 7.981, 14.163], [2.549, 6.58, 11.926], [0.215, 10.23, 7.896], [5.715, 8.647, 11.307], [9.564, 5.928, 6.215], [5.997, 0.684, 10.349], [0.152, 10.073, 6.26], [2.76, 4.147, 10.958], [8.335, 6.294, 9.877], [8.408, 1.641, 5.965], [4.251, 2.934, 7.41], [5.741, 6.997, 7.636], [7.554, 7.627, 12.795], [5.97, 5.375, 7.557], [7.142, 5.053, 6.493], [6.162, 5.967, 11.332], [5.689, 0.572, 6.227], [8.088, 7.968, 7.091], [10.138, 7.206, 8.525], [2.835, 0.103, 10.73], [3.932, 6.096, 16.916], [7.243, 5.229, 10.362], [8.391, 1.663, 7.6], [3.788, 2.968, 10.563], [6.766, 9.087, 9.076], [2.854, 0.858, 6.273], [1.548, 0.157, 5.601], [4.211, 0.313, 5.557], [1.404, 0.498, 10.057], [9.896, 6.687, 10.047], [0.853, 4.703, 12.786], [3.361, 1.546, 11.213], [9.089, 9.806, 12.26], [5.261, 3.034, 11.293], [4.683, 4.481, 7.11], [9.086, 8.214, 12.692], [2.046, 9.845, 13.614], [4.846, 7.321, 13.214], [9.354, 2.252, 9.945], [3.076, 2.492, 6.348], [8.792, 2.666, 11.388], [0.595, 5.595, 10.331], [6.43, 4.784, 8.993], [9.906, 7.574, 11.414], [9.149, 4.119, 8.006], [6.099, 7.365, 12.166], [2.651, 0.53, 7.883], [2.496, 9.797, 12.07], [9.586, 7.378, 6.992], [9.504, 0.503, 5.567], [8.792, 3.213, 5.566], [6.974, 1.133, 5.377], [3.954, 9.773, 9.863], [6.045, 9.573, 6.722], [5.988, 1.598, 11.674], [5.433, 1.809, 7.264], [8.686, 4.574, 6.512], [1.425, 4.649, 15.896], [9.624, 0.534, 13.179], [1.688, 5.257, 11.491], [1.196, 0.878, 8.517], [8.376, 0.715, 14.249], [10.424, 8.464, 6.094], [9.357, 1.712, 18.694], [4.295, 2.192, 20.659], [0.752, 2.232, 20.695], [5.842, 2.931, 16.772], [9.476, 0.813, 22.581], [2.495, 3.482, 20.256], [4.232, 7.399, 20.734], [7.644, 2.353, 20.796], [6.225, 8.561, 16.942], [9.44, 3.144, 20.214], [9.411, 8.641, 20.3], [6.018, 8.684, 20.247], [5.976, 4.592, 23.969], [2.446, 4.994, 18.884], [4.227, 8.544, 24.334], [4.324, 4.687, 20.591], [4.228, 7.176, 22.863], [1.31, 7.114, 16.805], [2.472, 3.342, 22.383], [5.976, 6.06, 22.575], [9.479, 3.342, 22.386], [9.476, 4.591, 23.972], [2.474, 0.813, 22.578], [7.668, 0.636, 18.293], [4.223, 3.295, 24.334], [0.729, 8.541, 24.335], [7.685, 7.485, 20.768], [9.475, 6.061, 22.579], [8.055, 9.44, 17.187], [0.728, 3.294, 24.346], [0.725, 0.484, 24.396], [7.726, 0.487, 24.395], [0.623, 9.843, 20.112], [7.722, 5.739, 24.393], [5.983, 3.34, 22.386], [4.227, 0.485, 24.388], [1.696, 1.636, 16.398], [4.226, 1.926, 22.862], [5.983, 8.589, 22.38], [4.24, 0.849, 18.993], [0.725, 7.176, 22.86], [0.725, 5.737, 24.393], [7.727, 7.178, 22.861], [0.737, 6.241, 18.862], [0.188, 4.669, 19.933], [7.509, 6.877, 16.869], [3.788, 8.65, 16.509], [0.792, 7.31, 20.712], [9.476, 9.838, 23.966], [2.47, 8.87, 20.334], [-0.318, 3.046, 14.738], [3.962, 3.632, 15.97], [2.478, 6.062, 22.579], [5.978, 9.841, 23.965], [9.478, 8.59, 22.379], [7.846, 9.907, 19.992], [5.997, 3.508, 20.171], [4.28, 1.378, 16.838], [0.725, 1.928, 22.87], [7.728, 1.93, 22.868], [2.475, 9.837, 23.965], [7.731, 3.296, 24.344], [9.685, 5.43, 17.43], [6.042, 1.997, 18.731], [2.475, 4.59, 23.97], [5.98, 0.812, 22.575], [9.8, 7.711, 18.613], [4.228, 5.738, 24.396], [7.729, 8.544, 24.336], [4.234, 6.02, 19.062], [2.475, 8.589, 22.378], [0.883, 9.588, 16.813], [3.212, 5.769, 14.281], [1.008, 3.798, 14.327], [4.288, 9.96, 20.505], [5.801, 9.965, 18.375], [7.469, 4.198, 16.501], [2.614, 2.116, 18.833], [8.028, 5.302, 17.618], [5.73, 0.634, 12.977], [2.361, 8.274, 14.002], [7.192, 1.435, 16.55], [0.568, 0.016, 13.79], [0.886, 0.819, 18.431], [3.055, 1.689, 15.551], [2.721, 9.982, 18.524], [6.613, 0.801, 14.56], [2.382, 2.76, 14.16], [2.534, 7.54, 18.804], [3.112, 5.114, 15.869], [5.838, 2.353, 14.76], [5.689, 7.471, 18.643], [9.708, 8.004, 16.333], [5.46, 4.453, 18.334], [2.282, 8.556, 17.197], [9.898, 1.955, 12.378], [6.081, 9.891, 15.337], [7.884, 4.516, 19.28]]}, "run_times": ["melt and quench of 2 cells with the learned potential PET-MAD, 64 runs (170 atoms): 2,615 to 6,395 s each on 4 vCPUs (AMD EPYC, Intel Xeon).", "r²SCAN relaxation, 128 runs (170 atoms): 99 to 728 s each on 16 vCPUs (AMD EPYC, Intel Xeon).", "HSE06 single point, 4 runs (170 atoms): 606 to 1,028 s each on 16 vCPUs (AMD EPYC, Intel Xeon)."]}